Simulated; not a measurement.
{"formula": "Mg2Pd8As", "space_group": "Immm", "property": "plasma frequency and Fermi velocity", "method": {"name": "r²SCAN", "program": "The DFT code and BoltzTraP2 26.3.1", "known_error": "In our tests on 28 metals, its plasma frequencies missed the measured ones by 13% in the median and were mostly too high, most of all in the magnets Fe and FeSn, at 1.7 and 2.6 times the measured."}, "notes": ["BoltzTraP2 interpolated the bands from 598 irreducible k-points. The sums over the Fermi surface are at 300 K, without spin–orbit coupling. The plasma frequency is Drude's, unscreened. All electrons are taken to have one mean free path λ, which isn't calculated. Correlations that make electrons heavier are left out."], "values": {"plasma_frequency_eV": 4.27, "rms_fermi_velocity_1e5_m_per_s": 5.9, "resistivity_times_mean_free_path_1e-16_ohm_m2": 16.6, "lowest_plasma_frequency_eV": 3.96, "highest_plasma_frequency_eV": 4.65, "resistivity_times_mean_free_path_along_best_axis_1e-16_ohm_m2": 14.6, "resistivity_times_mean_free_path_along_worst_axis_1e-16_ohm_m2": 19.6}, "structure": {"cell": {"a": 4.473, "b": 5.684, "c": 13.522}, "sites": [["Mg", "4i", 0, 0, 0.189], ["Pd", "4g", 0, 0.2454, 0], ["Pd", "4j", 0.5, 0, 0.3165], ["Pd", "8l", 0, 0.2612, 0.3619], ["As", "2c", 0.5, 0.5, 0]], "relaxed_in": "r²SCAN", "starting_structure": "a calculated one from the Alexandria database"}, "ground_state": {"method": "r²SCAN", "program": "dft", "energy_above_hull_meV_per_atom": 57, "magnetic_order": "none"}, "notes_on_the_results": {"notes": ["The plasma frequency is 4.65 eV along c, 4.17 along a and 3.96 along b, with a root mean square of 4.27. On their own k-mesh, these sums have 0.31 states per eV and atom at the Fermi level.", "The resistivity times λ is 14.6 × 10⁻¹⁶ Ω m² along c, 16.3 along a and 19.6 along b, with a harmonic mean of 16.6."]}, "run_times": {"this_property": ["r²SCAN single point with band energies, 5 runs (11 atoms, 240 k-points): from 7 s (bands at 93 k-points) to 22 s (bands at 320 k-points) on 16 vCPUs (Intel Xeon), summing to 91 s.", "BoltzTraP2, band interpolation and Boltzmann transport, 3 runs (11 atoms, 6 bands): from 5 s (93 irreducible k-points) to 7 s (598 irreducible k-points) on 4 vCPUs (AMD EPYC), summing to 18 s.", "Together these used 25 vCPU-minutes."]}}